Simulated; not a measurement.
{"formula": "CaCr2F10", "space_group": "C2", "property": "refractive index and optical absorption", "method": {"name": "r²SCAN+U by independent particles, moved to HSE06's gap, without excitons, local fields, phonons or spin–orbit coupling", "program": "dft", "known_error": "We have no test on magnets, and in our tests on 54 other crystals with direct gaps over 1.2 eV, it missed the refractive index measured below the gap by 3% on average."}, "notes": ["The onsets share the error of HSE06's gap. In our tests on 44 magnetic insulators of 3d metals, HSE06 missed the measured gap, mostly an edge of absorption, by 0.7 eV on average, and was usually too wide.", "Coordinates of k are in the reciprocal axes of the conventional cell.", "The remaining notes are on the crystal's structure and ground state.", "In our tests on five chlorides and bromides, the gap in r²SCAN with a U was up to 1.5 eV too narrow. We have tested no fluoride, whose gap may be several eV too narrow.", "r²SCAN+U can choose the wrong magnetic order, or give one to a crystal that really has none."], "caution": "Some of these results are doubtful; see the notes after them.", "structure": {"cell": {"a": 8.908, "b": 6.437, "c": 7.423, "beta": 115.53}, "sites": [["Ca", "2a", 0, 0, 0], ["Cr", "4c", 0.0048, 0.4572, 0.2552], ["F", "2a", 0, 0.3811, 0], ["F", "2b", 0, 0.5247, 0.5], ["F", "4c", 0.0124, 0.73, 0.2022], ["F", "4c", 0.0238, 0.1833, 0.7296], ["F", "4c", 0.2188, 0.4362, 0.3683], ["F", "4c", 0.2235, 0.4834, 0.8688]], "relaxed_in": "r²SCAN+U (U = 1 eV on Cr)", "starting_structure": "a calculated one from the Materials Project"}, "values": {"refractive_index_at_long_wavelengths": 1.55, "electronic_permittivity": 2.4, "refractive_index_at_589_nm": 1.57, "refractive_index_at_589_nm_by_polarisation": {"along c": 1.46, "along b": 1.61, "perpendicular to the bc plane": 1.64}, "birefringence_at_long_wavelengths": 0.163, "birefringence_at_589_nm": 0.181, "abbe_number": 32, "onset_of_direct_absorption_at_1_per_μm_eV": 3.51, "onset_above_band_gap_eV": 0.04, "onset_of_direct_absorption_at_10_per_μm_eV": 5.3, "direct_absorption_at_589_nm_per_μm": 0, "efficiency_of_an_ideal_solar_cell_0.5_μm_thick_by_direct_absorption_percent": 0.5}, "ground_state": {"method": "r²SCAN+U", "program": "dft", "energy_above_hull_meV_per_atom": 12, "magnetic_order": "antiferromagnetic"}, "notes_on_the_results": {"notes": ["Every transition is moved up by 1.99 eV, which makes the least direct gap 3.47 eV, as in HSE06. That is also its band gap.", "The transition across r²SCAN+U's least direct gap, at the zone-boundary point k = (0.5, 0.5, 0), is forbidden or nearly so: its Kane energy 2|p|²/m is under 0.01 eV. No transition at that point up to 3.0 eV higher has a mean Kane energy of 1 eV.", "Some polarisation reaches 1 per μm at 3.49 eV, but from 3.80 to 4.81 eV none does, and only at 5.33 eV do they all. The first polarisation lies along a and the last at 6° from c, 69° apart. In between, the strongest absorption falls back to 0.00 per μm, at 3.97 eV.", "Up to 10 eV, the mean ε₂, smoothed, has peaks of 2.6 at 5.5 eV, 1.6 at 7.0 eV, 3.0 at 8.1 eV and 3.2 at 9.3 eV.", "The shift exceeds the gap that it corrects, so the strength of the absorption near the edge is uncertain. Where that absorption is strong, the index is uncertain too, even at long wavelengths. In a magnet one shift for all transitions is crude, and those within an ion's own shell, which colour many such crystals, are missing.", "A weaker band lies below the main absorption, and the onset at 1 per μm may be either's."]}, "run_times": {"this_property": ["HSE06 single point with band energies (13 atoms, 45 k-points, bands at 7 k-points, spin-polarised): 82 s on 16 vCPUs (AMD EPYC).", "r²SCAN+U single point with independent-particle optics, 2 runs (13 atoms, 245 k-points, spin-polarised): 97 s (1 k-point for the optics, 33 empty bands) and 14 min (56 empty bands) on 16 vCPUs (AMD EPYC).", "Together these used 4.5 vCPU-hours."]}}